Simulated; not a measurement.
{"formula": "WO3", "space_group": "Pm-3m", "property": "thermal expansion", "method": {"name": "harmonic phonons by finite displacements in r²SCAN", "program": "Our DFT code for the forces and phonopy 4.13 for the interpolation, with our own scripts for the force constants and sums", "known_error": "In our tests of r²SCAN, 11 of 136 crystals with a measured structure had an imaginary mode, and in 7 crystals whose lowest mode was at 20i to 73i cm⁻¹, VASP's lay within 9 cm⁻¹ of it."}, "notes": ["The values leave out spin–orbit coupling.", "The remaining notes are on the crystal's structure and ground state.", "With spin–orbit coupling a gap in r²SCAN is usually too narrow, so it needn't be nearer the real one than the gap without."], "caution": "The crystal's structure or ground state is in some doubt; see the notes after the results.", "values": {"mean_linear_expansion_at_300_K_1e-6_per_K": null}, "structure": {"cell": {"a": 3.796}, "sites": [["W", "1a", 0, 0, 0], ["O", "3d", 0.5, 0, 0]], "relaxed_in": "r²SCAN", "starting_structure": "a calculated one from the Materials Project"}, "ground_state": {"method": "r²SCAN", "program": "our DFT code", "energy_above_hull_meV_per_atom": 45, "magnetic_order": "none"}, "notes_on_the_results": {"notes": ["No expansion was calculated, since the quasi-harmonic approximation needs every phonon to be real.", "There are imaginary modes at 5 of the 6 wavevectors that were calculated. The lowest calculated mode is 302i cm⁻¹ at Γ. It has 79% of its kinetic energy on O and 21% on W. O moves furthest. So the crystal would distort at 0 K.", "The remaining notes are on the crystal's structure and ground state.", "The crystal lies 45 meV per atom above another structure of this formula, a measured one (COD 2106293) in space group P-1.", "At its size, the gap in r²SCAN is typically 20 to 40% too narrow, by our tests, and can be under half the real one."]}, "run_times": {"this_property": ["Our DFT code, r²SCAN single point, 3 runs (4 atoms, 1,024 k-points): 5 to 15 s each on 4 vCPUs (AMD EPYC), summing to 35 s.", "Our DFT code, r²SCAN single point, 10 runs: from 8 s (8 atoms, 512 k-points) to 19 s (16 atoms, 256 k-points) on 16 vCPUs (AMD EPYC), summing to 2.1 min.", "Our DFT code, r²SCAN DFPT permittivity and Born charges with their ground state (4 atoms, 256 k-points, further k-points of its own for the field's response): 9 s on 4 vCPUs (AMD EPYC).", "phonopy, phonon spectrum and thermal properties from given force constants (4 atoms): 2 s on 4 vCPUs (AMD EPYC).", "phonopy, phonon density of states from given force constants (4 atoms): 2 s on 4 vCPUs (AMD EPYC).", "Together these used 38 vCPU-minutes."]}}